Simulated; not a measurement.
{"formula": "GaN", "space_group": "P6_3mc", "property": "a dopant's or impurity's charge states, levels and formation energy", "of": {"defect": "interstitial K"}, "series": ["Guests between the atoms in GaN (P6_3mc)", "K between the atoms in different crystals"], "results": {"r²SCAN": {"method": {"name": "r²SCAN supercell at one k-point, searched from several starting structures in PBEsol, corrected for its size, and set against HSE06's band edges, with the energies of the states that are stable or nearly so from a larger supercell of 140 atoms", "program": "VASP 6.6.1 for the supercells and the alignment of the band edges, and our DFT code for the host's permittivities, gap in HSE06 and competing phases, with our own scripts for the search, the relaxations and the size correction", "known_error": "As it's run here, against 10 measured levels of interstitials (all in Si or Ge), this method was 0.08 eV off on average, or 7% of the gap (18% at worst), where guessing mid-gap is 27% off. Any that it didn't find in the gap (2) count as at its edge. That passed our mark. The tests of the method as it's run here weren't blind: the calculation, and our rules for which values count, were refined after results on those cases had been seen, though nothing was fitted to them. Formation energies were checked only for 8 interstitial 3d metals in Si, and were 0.43 eV (16%) from measured ones on average, and mostly too low.", "formation_energies": "They are VASP's, all lowered by 0.07 eV, which is our DFT code's difference from it on single points at a charge of +1, each with its own elements. That is because VASP's PAW files here are lighter."}, "values": {"host_band_gap_in_HSE06_eV": 3.21, "stable_charges": [1, 0], "transition_levels": [{"charges": "+1/0", "rests_on": "a hydrogen-like model with r²SCAN's band mass", "above_valence_band_eV": 3.19, "below_conduction_band_eV": 0.03, "kind": "shallow donor"}], "formation_energy_with_fermi_level_at_valence_band_top_eV": {"+1": 5.93, "0": 9.11}, "formation_energy_with_fermi_level_in_mid_gap_eV": 7.53, "growth_for_these_energies": {"favours_the_defect": "most", "chemical_potentials_from_elements_at_0_K_eV": {"K": -0.18}, "in_equilibrium_with": ["N₂ gas at 1000 K and 1 bar", "solid K₂Ga₃ from the Materials Project"]}}, "bader_charges": {"method": "Bader's partition of r²SCAN's density in our DFT code, on VASP's structures and spins, in units of e. They are usually much smaller than formal charges.", "by_the_cell's_charge": {"+1": {"guest": 0.64, "nearest_neighbours": [{"element": "Ga", "count": 5, "mean_charge": 1.63, "in_the_perfect_crystal": 1.67}, {"element": "N", "count": 5, "mean_charge": -1.66, "in_the_perfect_crystal": -1.67}]}}}, "second_code": {"method": "Our DFT code repeated the stable states in r²SCAN as single points on VASP's structures and spins, with its own PAW files and its own energies of the elements. It then searched each for a lower electronic state, with the spin free and the atoms held. The structures, the band edges, any change in a larger supercell and any hydrogen-like estimate are taken from the first calculation, so those aren't checked.", "formation_energy_from_the_elements_in_mid_gap": {"VASP_eV": 7.43, "dft_eV": 7.36, "difference_as_percent": -1.0}, "search_by_charge": {"+1": "It found no state more than 0.05 eV lower."}}}, "HSE06": {"method": {"name": "HSE06 supercell at one k-point, with the atoms relaxed from where r²SCAN left them after a search in PBEsol, and corrected for its size, with r²SCAN's changes of energy in a larger supercell of 140 atoms", "program": "Our DFT code, after the semilocal runs in VASP 6.6.1, with our own scripts for the search, the relaxations and the size correction", "known_error": "As it's run here, against 9 measured levels of interstitials (all in Si or Ge), this method was 0.13 eV off on average, or 12% of the gap (28% at worst), where guessing mid-gap is 26% off. Any that it didn't find in the gap (2) count as at its edge. That missed our pass mark, since it lacked over a fifth of the levels. It gave no value for 1 more. The tests of the method as it's run here weren't blind: the calculation, and our rules for which values count, were refined after results on those cases had been seen, though nothing was fitted to them."}, "values": {"host_band_gap_eV": 3.21, "stable_charges": [1, 0], "transition_levels": [{"charges": "+1/0", "rests_on": "a hydrogen-like model with r²SCAN's band mass", "above_valence_band_eV": 3.19, "below_conduction_band_eV": 0.03, "kind": "shallow donor"}]}}, "DD-RSH-CAM": {"method": {"name": "DD-RSH-CAM supercell at one k-point, with the atoms relaxed from where r²SCAN left them after a search in PBEsol, and corrected for its size, with r²SCAN's changes of energy in a larger supercell of 140 atoms", "program": "Our DFT code, after the semilocal runs in VASP 6.6.1, with our own scripts for the search, the relaxations and the size correction", "known_error": "As it's run here, against 9 measured levels of interstitials (all in Si or Ge), this method was 0.23 eV off on average, or 20% of the gap (54% at worst), and mostly too high, where guessing mid-gap is 26% off. Any that it didn't find in the gap (2) count as at its edge. That missed our pass mark, since it lacked over a fifth of the levels. It gave no value for 1 more. The tests of the method as it's run here weren't blind: the calculation, and our rules for which values count, were refined after results on those cases had been seen, though nothing was fitted to them."}, "values": {"host_band_gap_eV": 3.63, "stable_charges": [1, 0], "transition_levels": [{"charges": "+1/0", "rests_on": "a hydrogen-like model with r²SCAN's band mass", "above_valence_band_eV": 3.61, "below_conduction_band_eV": 0.03, "kind": "shallow donor"}]}}}, "agreement": "The functionals r²SCAN, HSE06 and DD-RSH-CAM agree that this defect can turn positive (a donor level), and that it is stable at a charge of +1 and 0. A level counts here however deep it is, and needn't dope the crystal. The one level that can be compared is (+1/0): r²SCAN, HSE06 and DD-RSH-CAM make it shallow by the same hydrogen-like model, and differ by under 1% of the gap. These results aren't independent: the hybrids start from r²SCAN's structures and spins, or from each other's, and try no other charge, and r²SCAN takes HSE06's band edges.", "formation_energy_from_the_elements_in_mid_gap": {"about": "The guest comes from its element at 0 K, and any atom that it replaces returns to its own, so no compound limits their chemical potentials. The Fermi level is in the middle of HSE06's gap, and each method has its own lowest charge there. The elements have r²SCAN's structures and magnetic orders in each method, but for weak moments and moves worth under 0.05 eV, and any change that r²SCAN found in a larger supercell is added in each. Unless it's noted otherwise, the r²SCAN and rev-vdW-DF2 values are VASP's, shifted by our DFT code's difference from it on single points in r²SCAN. The HSE06 value comes from the same code and supercells as its levels, with no dispersion forces. The rev-vdW-DF2 value comes from single points in VASP on r²SCAN's structures and spins, at each charge within 0.5 eV of the lowest in r²SCAN. HSE06's and rev-vdW-DF2's formation energies haven't been checked against measurements.", "r²SCAN": {"program": "VASP, shifted towards our DFT code", "charge": 1, "energy_eV": 7.36}, "HSE06": {"program": "our DFT code", "charge": 1, "energy_eV": 7.61, "by_charge_with_fermi_level_at_valence_band_top_eV": {"+1": 6.0}}, "rev-vdW-DF2": {"program": "VASP, shifted towards our DFT code", "charge": 1, "energy_eV": 7.23}, "agreement": {"on_the_sign": "they agree", "spread_eV": 0.38, "spread_as_percent_of_the_mean_size": 5}}, "explaining_quantities": {"about": "These are for the first supercell, and the charges that came out stable, except those whose energy is only an estimate. Each functional relaxes from the last one's structure, and stops once it's predicted to gain under 8 meV more (16 in r²SCAN, after its first step), so distances may be a few hundredths of an Å off its own minimum, or still the last one's. One k-point can split bonds that should be equal, by as much as 6% for a soft centre in a narrow gap, and so a splitting of that size doesn't show a real distortion. A guest's move off its site may be false too. Orbitals are Kohn–Sham ones at the supercell's one k-point, which misses the band edges, and count from that functional's own valence-band top with no correction for the cell's charge, so they aren't transition levels. The nearest atoms needn't all be bonded.", "host_band_edges_on_r²SCAN's_structure_with_the_mean_potentials_aligned": {"r²SCAN": {"valence_band_top_eV": 0.0, "conduction_band_bottom_eV": 2.33}, "HSE06": {"valence_band_top_eV": -0.56, "conduction_band_bottom_eV": 2.65}}, "host_static_permittivity_in_r²SCAN_principal_values": [9.6, 9.6, 10.6], "r²SCAN": {"moments_and_shares": "within VASP's atomic spheres", "by_charge": {"+1": {"nearest_atoms_Å": {"N": [2.24, 2.45, 2.45, 2.52, 2.52], "Ga": [2.38, 2.59, 2.59, 2.63, 2.63]}, "largest_move_of_a_host_atom_Å": 1.16, "the_cell's_moment_μB": 0, "highest_filled_orbital": {"eV": 0.17, "percent_on_the_guest": 8}, "lowest_empty_orbital": {"eV": 3.28, "percent_on_the_guest": 1}}}}, "HSE06": {"moments_and_shares": "Hirshfeld's and Voronoi's, in our DFT code", "by_charge": {"+1": {"nearest_atoms_Å": {"N": [2.23, 2.44, 2.44, 2.51, 2.51], "Ga": [2.39, 2.59, 2.59, 2.63, 2.63]}, "largest_move_of_a_host_atom_Å": 1.16, "the_cell's_moment_μB": 0, "highest_filled_orbital": {"eV": 0.08, "percent_on_the_guest": 4}, "lowest_empty_orbital": {"eV": 4.17, "percent_on_the_guest": 1}}}}, "DD-RSH-CAM": {"moments_and_shares": "Hirshfeld's and Voronoi's, in our DFT code", "by_charge": {"+1": {"nearest_atoms_Å": {"N": [2.23, 2.44, 2.44, 2.51, 2.51], "Ga": [2.38, 2.59, 2.59, 2.63, 2.63]}, "largest_move_of_a_host_atom_Å": 1.16, "the_cell's_moment_μB": 0, "highest_filled_orbital": {"eV": 0.06, "percent_on_the_guest": 4}, "lowest_empty_orbital": {"eV": 4.69, "percent_on_the_guest": 1}}}}}, "structure": {"host": {"relaxed_in": "r²SCAN", "relaxed_by": "our DFT code", "cell": {"a": 3.184, "c": 5.184}, "sites": [["Ga", "2b", "1/3", "2/3", 0], ["N", "2b", "1/3", "2/3", 0.3768]], "starting_structure": "a calculated one from the Materials Project"}, "defect_in_r²SCAN": {"supercell_vectors_Å": [[9.552, 0.0, 0.0], [4.776, 8.272, 0.0], [0.0, 0.0, 10.369]], "the_16_nearest_atoms_from_the_guest_by_charge_Å": {"+1": [["N", 0.92, 0.53, 1.97], ["Ga", 0.95, 0.55, -2.11], ["N", -0.75, 1.49, -1.79], ["N", 0.92, -1.4, -1.79], ["N", -0.63, -2.23, 1.0], ["N", -2.24, 0.57, 1.0], ["Ga", 0.98, -1.43, 1.93], ["Ga", -0.75, 1.56, 1.93], ["Ga", -2.35, 0.58, -1.02], ["Ga", -0.68, -2.33, -1.02], ["N", -2.26, -1.3, -1.56], ["Ga", -2.26, -1.3, 1.63], ["N", 2.53, 1.46, -1.7], ["Ga", 2.55, 1.48, 1.78], ["Ga", -0.68, 3.26, -0.96], ["Ga", 2.49, -2.22, -0.96]]}}}, "notes": {"on all the methods": ["Charges from +1 to −1 were calculated, in a supercell of 72 atoms whose images lie 9.6 Å apart. There, at one mean-value k-point, away from Γ, VASP relaxed 21 defect structures with PBEsol, and then, with r²SCAN, the best at each charge that the defect held. A relaxation stops, often at its first step in the second functional, once it is predicted to gain under 4 meV more in the first or 8 meV in the second (16 after its first step), and that gain is counted. One that runs out of steps may have up to 50 meV left. The size correction (after Kumagai and Oba) uses a static permittivity of 9.6 to 10.6 by axis. Of the structures in PBEsol, 12 began from random places, at a charge of +1. Where PBEsol left other forms near the best there, the lowest few were relaxed in r²SCAN too. That stage found no clearly lower state that is counted.", "Only its likeliest places and some random ones were calculated, so a lower one may have been missed.", "A guest that takes a host atom's site, and leaves that atom between the others, can count as this defect too, but the search often misses such forms. The values aren't compared with those of the two as separate defects, which may cost less.", "Only the nearest neighbours are listed, so longer bonds may be left out.", "Every value leaves out spin–orbit coupling, which in r²SCAN hardly changes the host's gap.", "The host was relaxed with its symmetry kept. On a coarser k-mesh that both codes took, VASP's gap with the supercell's PAW files differs from our DFT code's in HSE06 by −0.009 eV (−0.3%), and in DD-RSH-CAM by −0.003 eV (−0.1%).", "DD-RSH-CAM's share of exact exchange comes from the electronic permittivity in r²SCAN, and wasn't made self-consistent. Fitted to the screening in the random-phase approximation on r²SCAN's bands, its inverse range is 1.44 Å⁻¹.", "The search can still miss a lower structure. In 91 settled defects of a random sample, twelve further random starting structures at each charge that they held lowered the least energy at some Fermi level by over 0.1 eV in 11, in r²SCAN's first supercell. The median of those falls was 0.4 eV (17% of the gap), and the largest 1.9 eV. Counting unstable charges too, 27 of 424 states fell by over 0.1 eV. This record's values include no such further random structures.", "To scale any error here, 0.1 eV is 3.1% of this crystal's gap in HSE06. The tests and other runs of ours that the methods' notes cite mostly used earlier builds of the programs."], "on r²SCAN": ["Aligned by the mean electrostatic potential, HSE06's valence-band top lies 0.56 eV below r²SCAN's, and its conduction-band bottom 0.32 eV above r²SCAN's, whose gap is 2.33 eV with the supercell's settings. Unless it is said below, a deep level stays put while those edges move, so its depth changes by that edge's shift.", "With r²SCAN, VASP also relaxed the states that are stable or nearly so in a larger supercell, of 140 atoms whose images lie 12.2 Å apart, and corrected them likewise. That changed their energies by +0.21 eV at +1. The results include those changes, while the structures are the first cell's. Any other charge takes the change of the nearest one that was repeated. Counting from the valence-band top, the first cell alone gave (+1/0) shallow, about 0.026 eV from the conduction-band bottom by a hydrogen-like model. A still larger cell might move the formation energy by up to as much again, either way.", "The level (+1/0) is shallow: no deeper state of its electron was found by a search that began in PBEsol, and a hydrogen-like model with a calculated band mass of 0.19 free-electron masses binds it by roughly 0.026 eV.", "At a charge of +1, it has 5 N at 2.24 to 2.52 Å and 5 Ga at 2.38 to 2.63 Å, and one Ga atom has moved 1.2 Å away from it.", "From its element at 0 K, whatever else that would form, it costs 0.18 eV less.", "N₂ is taken as no richer than at 1000 K and 1 bar, and all else is at 0 K.", "HSE06 often makes so wide a gap too narrow, by a few tenths of an eV or, in the widest, by over 2 eV, so levels may lie further from one edge or both than is given, and one just inside the true gap may be missed. The edges' error also passes into the formation energies of charged states, and of those with a shallow or localised carrier.", "The chemical potentials rest on energies at 0 K in r²SCAN, by our DFT code, of the elements, the host and any competing phases, each relaxed within its symmetry and searched for lower magnetic states in small cells. Those phases were picked from lists of known and predicted crystals by earlier calculations and learned potentials' estimates, so one may have been missed. Unmeasured cells that seem to be only the host with a little of the guest weren't counted."], "on HSE06": ["Our DFT code then relaxed the perfect cell and two of the defect's structures in HSE06, on the same lattice. The perfect cell's atoms hardly moved. The valence-band top and the gap of 3.21 eV are HSE06's by our DFT code for the crystal's own cell, whose atoms were relaxed likewise, but on a k-mesh and with its symmetry kept. That hardly changed the gap.", "At each structure's end our DFT code searched for a lower electronic state, with the net spin free. The atoms were held in that search, so it can miss a state that is lower only once they have moved. For the states that count it found none more than 0.03 eV lower.", "With r²SCAN, VASP also relaxed the states that are stable or nearly so in a larger supercell, of 140 atoms whose images lie 12.2 Å apart, and corrected them likewise. That changed their energies by +0.21 eV at +1. HSE06 wasn't run in that cell, and its energies at those charges are given the same changes. Any other charge takes the change of the nearest one that was repeated.", "As the Fermi level rises through the gap, the defect's charge goes from +1 to 0. (+1/0) is shallow: no deeper state of its electron was found, and a hydrogen-like model with a calculated band mass of 0.19 free-electron masses binds it by roughly 0.026 eV. No negative state was found to be stable in the gap.", "Counting from the valence-band top, the study from r²SCAN's energies, in the same gap, has (+1/0) shallow, about 0.026 eV from the conduction-band bottom by a hydrogen-like model.", "At a charge of +1, it has 5 N at 2.23 to 2.51 Å and 5 Ga at 2.39 to 2.63 Å, and one Ga atom has moved 1.2 Å away from it.", "In HSE06 some of the charge is in a band at a charge of 0, so that state is left out.", "The defect's own relaxation in HSE06 gained 0.02 eV at +1.", "These further numbers aren't settled. A state at a charge of 0 isn't counted, since some of the charge is in a band. If it is counted, then by HSE06's own states, at +1 and 0, (+1/0) lies 0.66 eV inside the conduction band. The energy of so spread an electron depends on the cell. At its one k-point, the perfect crystal's lowest empty level lies 1.03 eV above the conduction-band bottom, and the electron gains up to 0.16 eV by exchange with itself.", "A shallow level's depth isn't the hybrid's own, since the model takes the mass and permittivity that the study in r²SCAN used. HSE06 often makes so wide a gap too narrow, by a few tenths of an eV or, in the widest, by over 2 eV, so levels may lie further from one edge or both than is given, and one just inside the true gap may be missed."], "on DD-RSH-CAM": ["Our DFT code then relaxed the perfect cell and two of the defect's structures in DD-RSH-CAM, on the same lattice. The perfect cell's atoms hardly moved. The valence-band top and the gap of 3.63 eV are DD-RSH-CAM's by our DFT code for the crystal's own cell, whose atoms were relaxed likewise, but on a k-mesh and with its symmetry kept. That hardly changed the gap. DD-RSH-CAM's share of exact exchange falls from 100% at short range to 18% at long range, which is the inverse of the crystal's electronic permittivity, and is half way between at 0.3 Å.", "At each structure's end our DFT code searched for a lower electronic state, with the net spin free. The atoms were held in that search, so it can miss a state that is lower only once they have moved. For the states that count it found none more than 0.03 eV lower.", "With r²SCAN, VASP also relaxed the states that are stable or nearly so in a larger supercell, of 140 atoms whose images lie 12.2 Å apart, and corrected them likewise. That changed their energies by +0.21 eV at +1. DD-RSH-CAM wasn't run in that cell, and its energies at those charges are given the same changes. Any other charge takes the change of the nearest one that was repeated.", "As the Fermi level rises through the gap, the defect's charge goes from +1 to 0. (+1/0) is shallow: no deeper state of its electron was found, and a hydrogen-like model with a calculated band mass of 0.19 free-electron masses binds it by roughly 0.026 eV. No negative state was found to be stable in the gap.", "Counting from the valence-band top, the study from r²SCAN's energies, in HSE06's gap of 3.2 eV, has (+1/0) shallow, about 0.026 eV from the conduction-band bottom by a hydrogen-like model.", "At a charge of +1, it has 5 N at 2.23 to 2.51 Å and 5 Ga at 2.38 to 2.63 Å, and one Ga atom has moved 1.2 Å away from it.", "In DD-RSH-CAM some of the charge is in a band at a charge of 0, so that state is left out.", "The defect's own relaxation in DD-RSH-CAM gained 0.02 eV at +1.", "These further numbers aren't settled. A state at a charge of 0 isn't counted, since some of the charge is in a band. If it is counted, then by DD-RSH-CAM's own states, at +1 and 0, (+1/0) lies 0.55 eV inside the conduction band. The energy of so spread an electron depends on the cell. At its one k-point, the perfect crystal's lowest empty level lies 1.14 eV above the conduction-band bottom, and the electron gains up to 0.35 eV by exchange with itself.", "A shallow level's depth isn't the hybrid's own, since the model takes the mass and permittivity that the study in r²SCAN used."]}, "run_times": ["HSE06 single point, with a search for lower states, in our DFT code (72 atoms): 183 s on 8 vCPUs (AMD EPYC).", "HSE06 relaxation, with a search for lower states, in our DFT code (72 atoms): 93 s on 8 vCPUs (AMD EPYC).", "HSE06 band edges of the host in our DFT code (4 atoms): 6 s on 16 vCPUs (AMD EPYC).", "HSE06 relaxation of the host's own cell in our DFT code (4 atoms): 14 s on 8 vCPUs (Intel Xeon).", "HSE06 band edges of the host in our DFT code (4 atoms): 13 s on 8 vCPUs (AMD EPYC).", "HSE06 relaxation, with a search for lower states, in our DFT code, 2 runs (73 atoms): 18 s each on one H200.", "DD-RSH-CAM single point, with a search for lower states, in our DFT code (72 atoms): 326 s on 8 vCPUs (AMD EPYC).", "DD-RSH-CAM relaxation, with a search for lower states, in our DFT code (72 atoms): 157 s on 8 vCPUs (AMD EPYC).", "DD-RSH-CAM band edges of the host in our DFT code (4 atoms): 7 s on 16 vCPUs (AMD EPYC).", "DD-RSH-CAM relaxation of the host's own cell in our DFT code (4 atoms): 15 s on 8 vCPUs (AMD EPYC).", "DD-RSH-CAM band edges of the host in our DFT code (4 atoms): 21 s on 8 vCPUs (Intel Xeon).", "DD-RSH-CAM relaxation, with a search for lower states, in our DFT code, 2 runs (73 atoms): 27 to 36 s each on one H200.", "HSE06 single point of a reference in our DFT code (1 atoms): 30 s on 8 vCPUs (AMD EPYC).", "r²SCAN single point, with a search for lower states, in our DFT code, 2 runs (72 to 73 atoms): 35 to 39 s each on 8 vCPUs (AMD EPYC).", "r²SCAN single point of a reference in our DFT code (1 atoms): 5 s on 8 vCPUs (AMD EPYC)."]}